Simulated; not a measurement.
{"formula": "Mg3CdTe4", "space_group": "P-43m", "property": "a dopant's or impurity's charge states, levels and formation energy", "of": {"defect": "Pb on Mg's site"}, "series": ["Guests on Mg's site in Mg3CdTe4 (P-43m)", "Pb on Mg's site in different crystals"], "results": {"r²SCAN+rVV10": {"method": {"name": "r²SCAN+rVV10 supercell at one k-point, searched from several starting structures in PBEsol, corrected for its size, and set against HSE06's band edges, with the energies of the states that are stable or nearly so from a larger supercell of 96 atoms", "program": "VASP 6.6.1 for the supercells and the alignment of the band edges, and our DFT code for the host's permittivities, gap in HSE06 and competing phases, with our own scripts for the search, the relaxations and the size correction", "known_error": "As it's run here, against 16 measured levels of s and p elements on a site (12 in Si or Ge), this method was 0.09 eV off on average, or 7% of the gap (34% at worst), where guessing mid-gap is 31% off. That passed our mark. It gave no value for 2 more. The tests of the method as it's run here weren't blind: the calculation, and our rules for which values count, were refined after results on those cases had been seen, though nothing was fitted to them. Formation energies were checked only for 8 interstitial 3d metals in Si, and were 0.43 eV (16%) from measured ones on average, and mostly too low.", "formation_energies": "They are VASP's, all raised by 0.01 eV, which is our DFT code's difference from it on single points at a charge of 0, each with its own elements. That is because VASP's PAW files here are lighter."}, "values": {"host_band_gap_in_HSE06_eV": 2.75, "stable_charges": [2, 1, 0], "further_charges_may_be_stable": true, "transition_levels": [{"charges": "+2/+1", "above_valence_band_eV": 0.28, "below_conduction_band_eV": 2.47}, {"charges": "+1/0", "above_valence_band_eV": 0.88, "below_conduction_band_eV": 1.87}], "formation_energy_with_fermi_level_at_valence_band_top_eV": {"+2": -0.24, "+1": 0.04, "0": 0.92}, "formation_energy_with_fermi_level_in_mid_gap_eV": 0.92, "growth_for_these_energies": {"favours_the_defect": "most", "chemical_potentials_from_elements_at_0_K_eV": {"Pb": 0.0, "Mg": -1.08}, "in_equilibrium_with": ["solid PbTe from the Materials Project", "solid MgTe from the Materials Project"]}, "unpaired_electrons": {"+2": 0, "+1": 1, "0": 0}}, "bader_charges": {"method": "Bader's partition of r²SCAN+rVV10's density in our DFT code, on VASP's structures and spins, in units of e. They are usually much smaller than formal charges.", "by_the_cell's_charge": {"+2": {"guest": 0.69, "atom_that_it_replaces": 1.6, "nearest_neighbours": [{"element": "Te", "count": 4, "mean_charge": -0.85, "in_the_perfect_crystal": -1.36}]}, "+1": {"guest": 0.71, "atom_that_it_replaces": 1.6, "nearest_neighbours": [{"element": "Te", "count": 4, "mean_charge": -0.99, "in_the_perfect_crystal": -1.36}]}, "0": {"guest": 0.73, "atom_that_it_replaces": 1.6, "nearest_neighbours": [{"element": "Te", "count": 4, "mean_charge": -1.14, "in_the_perfect_crystal": -1.36}]}}}, "second_code": {"method": "Our DFT code repeated the stable states in r²SCAN+rVV10 as single points on VASP's structures and spins, with its own PAW files and its own energies of the elements. It then searched each for a lower electronic state, with the spin free and the atoms held. The structures, the band edges, any change in a larger supercell and any hydrogen-like estimate are taken from the first calculation, so those aren't checked.", "levels_above_valence_band": {"(+2/+1)": {"VASP_eV": 0.28, "dft_eV": 0.3, "difference_as_percent_of_the_gap": 0.6}, "(+1/0)": {"VASP_eV": 0.88, "dft_eV": 0.89, "difference_as_percent_of_the_gap": 0.4}}, "formation_energy_from_the_elements_in_mid_gap": {"VASP_eV": 1.99, "dft_eV": 2.01, "difference_as_percent": 0.7}, "search_by_charge": {"+2": "It found no state more than 0.05 eV lower.", "+1": "It found no state more than 0.05 eV lower.", "0": "It found no state more than 0.05 eV lower."}}, "g0w0": {"method": "Our DFT code ran G₀W₀ from r²SCAN, without spin–orbit coupling, on the host's own cell, with a k-mesh of 3×3×3, and on the defect's closed shells, with the supercell's 48 sites and one k-point. A closed shell's quasiparticle gives the level with the atoms held, and our own code corrects that for the cell's size, taking its charge as a point. VASP's energy of the relaxation that follows is added where an electron leaves, and subtracted where one arrives. A level that takes several electrons at once is the mean of its steps. These levels weren't converged in the cell's size or checked against measurements, and a d or f level can depend strongly on the functional from which G₀W₀ starts.", "host's_gap_eV": 3.29, "levels": {"(+2/+1)": {"r²SCAN+rVV10's_level_as_percent_of_HSE06's_gap": 10, "G₀W₀'s_level_above_its_valence_band_eV": 0.5, "as_percent_of_its_gap": 15, "steps": [{"from_charge": 2, "to_charge": 1, "G₀W₀'s_level_with_the_atoms_held_eV": 0.76, "r²SCAN+rVV10's_relaxation_energy_eV": 0.28, "change_in_a_larger_supercell_eV": 0.02}]}, "(+1/0)": {"r²SCAN+rVV10's_level_as_percent_of_HSE06's_gap": 32, "G₀W₀'s_level_above_its_valence_band_eV": 1.05, "as_percent_of_its_gap": 32, "steps": [{"from_charge": 0, "to_charge": 1, "G₀W₀'s_level_with_the_atoms_held_eV": 0.83, "r²SCAN+rVV10's_relaxation_energy_eV": 0.2, "change_in_a_larger_supercell_eV": 0.02}]}}}}, "HSE06": {"method": {"name": "HSE06 supercell at one k-point, with the atoms relaxed from where r²SCAN+rVV10 left them after a search in PBEsol, and corrected for its size, with r²SCAN+rVV10's changes of energy in a larger supercell of 96 atoms", "program": "Our DFT code, after the semilocal runs in VASP 6.6.1, with our own scripts for the search, the relaxations and the size correction", "known_error": "As it's run here, against 18 measured levels of s and p elements on a site (13 in Si or Ge), this method was 0.08 eV off on average, or 9% of the gap (36% at worst), and mostly too high, where guessing mid-gap is 32% off. That passed our mark. The tests of the method as it's run here weren't blind: the calculation, and our rules for which values count, were refined after results on those cases had been seen, though nothing was fitted to them."}, "values": {"host_band_gap_eV": 2.75, "stable_charges": [2, 1, 0], "further_charges_may_be_stable": true, "transition_levels": [{"charges": "+2/+1", "above_valence_band_eV": 0.31, "below_conduction_band_eV": 2.45}, {"charges": "+1/0", "above_valence_band_eV": 0.82, "below_conduction_band_eV": 1.93}], "capture_of_a_carrier": {"charge_before": 1, "captures": "electron", "zero_phonon_line_eV": 1.93, "relaxation_energy_eV": 0.27, "mean_phonon_energy_meV": 21, "huang_rhys_factor": 12.9, "classical_barrier_to_nonradiative_capture_eV": 2.59, "emission_peak_if_radiative_eV": 1.66, "emission_width_at_300_K_eV": 0.28}}}, "DD-RSH-CAM": {"method": {"name": "DD-RSH-CAM supercell at one k-point, with the atoms relaxed from where r²SCAN+rVV10 left them after a search in PBEsol, and corrected for its size, with r²SCAN+rVV10's changes of energy in a larger supercell of 96 atoms", "program": "Our DFT code, after the semilocal runs in VASP 6.6.1, with our own scripts for the search, the relaxations and the size correction", "known_error": "As it's run here, against 16 measured levels of s and p elements on a site (13 in Si or Ge), this method was 0.10 eV off on average, or 10% of the gap (42% at worst), and mostly too high, where guessing mid-gap is 31% off. That passed our mark. It gave no value for 2 more. The tests of the method as it's run here weren't blind: the calculation, and our rules for which values count, were refined after results on those cases had been seen, though nothing was fitted to them."}, "values": {"host_band_gap_eV": 3.36, "stable_charges": [2, 1, 0], "further_charges_may_be_stable": true, "transition_levels": [{"charges": "+2/+1", "above_valence_band_eV": 0.63, "below_conduction_band_eV": 2.72}, {"charges": "+1/0", "above_valence_band_eV": 1.14, "below_conduction_band_eV": 2.21}], "capture_of_a_carrier": {"charge_before": 1, "captures": "electron", "zero_phonon_line_eV": 2.21, "relaxation_energy_eV": 0.28, "mean_phonon_energy_meV": 21, "huang_rhys_factor": 13.7, "classical_barrier_to_nonradiative_capture_eV": 3.28, "emission_peak_if_radiative_eV": 1.93, "emission_width_at_300_K_eV": 0.29}}}}, "formation_energy_from_the_elements_in_mid_gap": {"about": "The guest comes from its element at 0 K, and any atom that it replaces returns to its own, so no compound limits their chemical potentials. The Fermi level is in the middle of HSE06's gap, and each method has its own lowest charge there. The elements have r²SCAN's structures and magnetic orders in each method, but for weak moments and moves worth under 0.05 eV, and any change that r²SCAN found in a larger supercell is added in each. Unless it's noted otherwise, the r²SCAN and rev-vdW-DF2 values are VASP's, shifted by our DFT code's difference from it on single points in r²SCAN. The HSE06 value comes from the same code and supercells as its levels, with no dispersion forces. The rev-vdW-DF2 value comes from single points in VASP on r²SCAN's structures and spins, at each charge within 0.5 eV of the lowest in r²SCAN. HSE06's and rev-vdW-DF2's formation energies haven't been checked against measurements.", "r²SCAN+rVV10": {"program": "VASP, shifted towards our DFT code", "charge": 0, "energy_eV": 2.01}, "HSE06": {"program": "our DFT code", "charge": 0, "energy_eV": 2.01, "by_charge_with_fermi_level_at_valence_band_top_eV": {"+2": 0.88, "+1": 1.19, "0": 2.01}}, "rev-vdW-DF2": {"program": "VASP, shifted towards our DFT code", "charge": 0, "energy_eV": 1.94}, "agreement": {"on_the_sign": "they agree", "spread_eV": 0.07, "spread_as_percent_of_the_mean_size": 4}}, "explaining_quantities": {"about": "These are for the first supercell, and the charges that came out stable, except those whose energy is only an estimate. Each functional relaxes from the last one's structure, and stops once it's predicted to gain under 8 meV more (16 in r²SCAN, after its first step), so distances may be a few hundredths of an Å off its own minimum, or still the last one's. One k-point can split bonds that should be equal, by as much as 6% for a soft centre in a narrow gap, and so a splitting of that size doesn't show a real distortion. A guest's move off its site may be false too. Orbitals are Kohn–Sham ones at the supercell's one k-point, which misses the band edges, and count from that functional's own valence-band top with no correction for the cell's charge, so they aren't transition levels. The nearest atoms needn't all be bonded.", "host_band_edges_on_r²SCAN+rVV10's_structure_with_the_mean_potentials_aligned": {"r²SCAN+rVV10": {"valence_band_top_eV": 0.0, "conduction_band_bottom_eV": 2.4}, "HSE06": {"valence_band_top_eV": -0.29, "conduction_band_bottom_eV": 2.46}}, "host_static_permittivity_in_r²SCAN_principal_values": [7.9, 7.9, 7.9], "r²SCAN+rVV10": {"moments_and_shares": "within VASP's atomic spheres", "nearest_atoms_of_the_replaced_atom_Å": {"Te": [2.79, 2.78, 2.79, 2.79]}, "by_charge": {"+2": {"no_atom_moved_in_this_functional": true, "nearest_atoms_Å": {"Te": [2.89, 2.89, 2.9, 2.9]}, "guest_off_its_site_Å": 0.0, "largest_move_of_a_host_atom_Å": 0.14, "the_cell's_moment_μB": 0, "highest_filled_orbital": {"eV": -0.4, "percent_on_the_guest": 0}, "lowest_empty_orbital": {"eV": 0.51, "percent_on_the_guest": 22}}, "+1": {"no_atom_moved_in_this_functional": true, "nearest_atoms_Å": {"Te": [2.99, 2.99, 2.99, 2.99]}, "guest_off_its_site_Å": 0.0, "largest_move_of_a_host_atom_Å": 0.21, "the_cell's_moment_μB": 1, "moment_on_the_guest_μB": 0.08, "highest_filled_orbital": {"eV": 0.42, "percent_on_the_guest": 20}, "lowest_empty_orbital": {"eV": 0.8, "percent_on_the_guest": 21}}, "0": {"no_atom_moved_in_this_functional": true, "nearest_atoms_Å": {"Te": [3.07, 3.07, 3.07, 3.08]}, "guest_off_its_site_Å": 0.02, "largest_move_of_a_host_atom_Å": 0.3, "the_cell's_moment_μB": 0, "highest_filled_orbital": {"eV": 0.73, "percent_on_the_guest": 19}, "lowest_empty_orbital": {"eV": 3.09, "percent_on_the_guest": 8}}}}, "HSE06": {"moments_and_shares": "Hirshfeld's and Voronoi's, in our DFT code", "nearest_atoms_of_the_replaced_atom_Å": {"Te": [2.79, 2.78, 2.79, 2.79]}, "by_charge": {"+2": {"nearest_atoms_Å": {"Te": [2.86, 2.86, 2.86, 2.86]}, "guest_off_its_site_Å": 0.01, "largest_move_of_a_host_atom_Å": 0.15, "the_cell's_moment_μB": 0, "highest_filled_orbital": {"eV": -0.42, "percent_on_the_guest": 0}, "lowest_empty_orbital": {"eV": 1.06, "percent_on_the_guest": 16}}, "+1": {"no_atom_moved_in_this_functional": true, "nearest_atoms_Å": {"Te": [2.99, 2.99, 2.99, 2.99]}, "guest_off_its_site_Å": 0.0, "largest_move_of_a_host_atom_Å": 0.21, "the_cell's_moment_μB": 1, "moment_on_the_guest_μB": 0.08, "highest_filled_orbital": {"eV": 0.51, "percent_on_the_guest": 13}, "lowest_empty_orbital": {"eV": 1.17, "percent_on_the_guest": 14}}, "0": {"no_atom_moved_in_this_functional": true, "nearest_atoms_Å": {"Te": [3.07, 3.07, 3.07, 3.08]}, "guest_off_its_site_Å": 0.02, "largest_move_of_a_host_atom_Å": 0.3, "the_cell's_moment_μB": 0, "highest_filled_orbital": {"eV": 0.8, "percent_on_the_guest": 12}, "lowest_empty_orbital": {"eV": 3.53, "percent_on_the_guest": 11}}}}, "DD-RSH-CAM": {"moments_and_shares": "Hirshfeld's and Voronoi's, in our DFT code", "nearest_atoms_of_the_replaced_atom_Å": {"Te": [2.78, 2.78, 2.78, 2.78]}, "by_charge": {"+2": {"nearest_atoms_Å": {"Te": [2.84, 2.84, 2.85, 2.85]}, "guest_off_its_site_Å": 0.01, "largest_move_of_a_host_atom_Å": 0.15, "the_cell's_moment_μB": 0, "highest_filled_orbital": {"eV": -0.43, "percent_on_the_guest": 0}, "lowest_empty_orbital": {"eV": 1.67, "percent_on_the_guest": 16}}, "+1": {"no_atom_moved_in_this_functional": true, "nearest_atoms_Å": {"Te": [2.98, 2.98, 2.99, 2.99]}, "guest_off_its_site_Å": 0.0, "largest_move_of_a_host_atom_Å": 0.21, "the_cell's_moment_μB": 1, "moment_on_the_guest_μB": 0.08, "highest_filled_orbital": {"eV": 0.59, "percent_on_the_guest": 14}, "lowest_empty_orbital": {"eV": 1.73, "percent_on_the_guest": 14}}, "0": {"nearest_atoms_Å": {"Te": [3.1, 3.1, 3.11, 3.11]}, "guest_off_its_site_Å": 0.02, "largest_move_of_a_host_atom_Å": 0.34, "the_cell's_moment_μB": 0, "highest_filled_orbital": {"eV": 0.83, "percent_on_the_guest": 12}, "lowest_empty_orbital": {"eV": 4.12, "percent_on_the_guest": 22}}}}}, "structure": {"host": {"relaxed_in": "r²SCAN+rVV10", "relaxed_by": "our DFT code", "cell": {"a": 6.458}, "sites": [["Mg", "3c", 0, 0.5, 0.5], ["Cd", "1a", 0, 0, 0], ["Te", "4e", 0.2529, 0.2529, 0.2529]], "starting_structure": "an ordered model of a disordered alloy, made by putting other elements into a structure from the Materials Project or the Crystallography Open Database and relaxing it with the learned potential PET-OMat"}, "defect_in_r²SCAN+rVV10": {"supercell_vectors_Å": [[6.458, -6.458, 6.458], [6.458, -6.458, -6.458], [6.458, 12.917, 0.0]], "the_16_nearest_atoms_from_the_guest_by_charge_Å": {"+2": [["Te", 1.68, 1.66, 1.66], ["Te", -1.68, -1.67, 1.66], ["Te", -1.68, 1.67, -1.66], ["Te", 1.68, -1.67, -1.67], ["Mg", -3.27, -0.09, -3.25], ["Mg", 3.27, 0.09, -3.26], ["Mg", 3.27, -3.28, 0.08], ["Mg", -3.28, 3.28, 0.08], ["Mg", 3.29, -0.06, 3.28], ["Mg", 3.29, 3.28, -0.08], ["Mg", -3.3, 0.05, 3.28], ["Mg", -3.29, -3.28, -0.08], ["Cd", 0.11, 3.29, -3.28], ["Cd", -0.11, -3.3, -3.29], ["Cd", -0.06, 3.3, 3.29], ["Cd", 0.05, -3.31, 3.29]], "+1": [["Te", 1.74, 1.71, 1.72], ["Te", -1.74, -1.71, 1.72], ["Te", -1.74, 1.72, -1.71], ["Te", 1.74, -1.72, -1.72], ["Mg", -3.27, -0.05, -3.26], ["Mg", 3.27, 0.05, -3.26], ["Mg", 3.27, -3.27, 0.05], ["Mg", -3.28, 3.28, 0.05], ["Mg", 3.28, 3.28, -0.04], ["Mg", -3.29, -3.28, -0.03], ["Mg", 3.28, -0.03, 3.28], ["Mg", -3.29, 0.03, 3.28], ["Cd", 0.06, 3.29, -3.28], ["Cd", -0.06, -3.29, -3.29], ["Cd", -0.04, 3.3, 3.29], ["Cd", 0.03, -3.3, 3.29]], "0": [["Te", 1.78, -1.75, -1.78], ["Te", -1.81, -1.77, 1.75], ["Te", -1.79, 1.74, -1.79], ["Te", 1.82, 1.76, 1.75], ["Mg", -3.28, 3.25, -0.01], ["Mg", 3.28, -3.26, -0.01], ["Cd", 0.0, 3.27, 3.28], ["Mg", -3.28, -0.02, 3.28], ["Cd", 0.0, -3.3, 3.27], ["Mg", 3.29, 3.28, -0.01], ["Mg", 3.29, -0.01, 3.28], ["Mg", 3.28, 0.0, -3.3], ["Mg", -3.28, -3.3, -0.01], ["Cd", 0.02, 3.27, -3.31], ["Mg", -3.28, -0.02, -3.3], ["Cd", -0.01, -3.3, -3.31]]}}}, "notes": {"on all the methods": ["Charges from +2 to 0 were calculated, in a supercell of 48 atoms whose images lie 11.2 Å apart. There, at one mean-value k-point, away from Γ, VASP relaxed 29 defect structures with PBEsol, and then, with r²SCAN+rVV10, the best at each charge that the defect held. A relaxation stops, often at its first step in the second functional, once it is predicted to gain under 4 meV more in the first or 8 meV in the second (16 after its first step), and that gain is counted. One that runs out of steps may have up to 50 meV left. The size correction (after Kumagai and Oba) uses a static permittivity of 7.9. Of the structures in PBEsol, 20 began from random distortions, at charges of +2, +1 and 0. Where PBEsol left other forms near the best there, the lowest few were relaxed in r²SCAN+rVV10 too. That stage found no clearly lower state that is counted.", "Only the nearest neighbours are listed, so longer bonds may be left out.", "Every value leaves out spin–orbit coupling, which in r²SCAN+rVV10 narrows the host's gap by 0.26 eV (11%).", "The host was relaxed with its symmetry kept. On a coarser k-mesh that both codes took, VASP's gap with the supercell's PAW files differs from our DFT code's in HSE06 by −0.081 eV (−3.0%), and in DD-RSH-CAM by −0.085 eV (−2.5%). The conduction-band bottom is set by our DFT code's gap, so depths below it from VASP's cells would change by as much against VASP's own.", "DD-RSH-CAM's share of exact exchange comes from the electronic permittivity in r²SCAN, and wasn't made self-consistent. Fitted to the screening in the random-phase approximation on r²SCAN's bands, its inverse range is 1.11 Å⁻¹.", "The search can still miss a lower structure. In 91 settled defects of a random sample, twelve further random starting structures at each charge that they held lowered the least energy at some Fermi level by over 0.1 eV in 11, in r²SCAN's first supercell. The median of those falls was 0.4 eV (17% of the gap), and the largest 1.9 eV. Counting unstable charges too, 27 of 424 states fell by over 0.1 eV. This record's values include no such further random structures.", "To scale any error here, 0.1 eV is 3.6% of this crystal's gap in HSE06. The tests and other runs of ours that the methods' notes cite mostly used earlier builds of the programs."], "on r²SCAN+rVV10": ["Aligned by the mean electrostatic potential, HSE06's valence-band top lies 0.29 eV below r²SCAN+rVV10's, and its conduction-band bottom 0.06 eV above r²SCAN+rVV10's, whose gap is 2.40 eV with the supercell's settings. Unless it is said below, a deep level stays put while those edges move, so its depth changes by that edge's shift.", "With r²SCAN+rVV10, VASP also relaxed the states that are stable or nearly so in a larger supercell, of 96 atoms whose images lie 15.8 Å apart, and corrected them likewise. That changed their energies by −0.04 eV at +2, −0.03 eV at +1 and −0.01 eV at 0. The results include those changes, while the structures and the relaxation that follows a capture are the first cell's. Any other charge takes the change of the nearest one that was repeated. Counting from the valence-band top, the first cell alone gave (+2/+1) at 0.27 eV; (+1/0) at 0.86 eV.", "At a charge of +2, it has 4 Te at 2.89 Å, where Mg had 4 Te at 2.79 Å. At a charge of +1, with one unpaired electron and 87% of the atoms' spin on four Te and one Pb, it has 4 Te at 2.99 Å, where Mg had 4 Te at 2.79 Å. At a charge of 0, it has 4 Te at 3.07 Å, where Mg had 4 Te at 2.79 Å.", "These energies put the crystal 1 meV per atom above its competing phases of other formulas, which is within the functional's error, so it is taken as level with them, which narrows the chemical potentials' range or fixes them.", "The atoms then move, by 3.0 amu^½ Å in mass-weighted distance, and give 0.27 eV to phonons, so the emission peaks at 1.60 eV. Of that relaxation, 0.09 eV is the correction for the cell's size, mostly for the ions' polarisation beyond it. The motion and its forces are only those within the cell. By the forces that set off that motion, the phonons' mean energy is 21 meV, and so the Huang–Rhys factor is 13. That makes the band 0.18 eV wide at half its height in the cold, and 0.29 eV at 300 K. The two states' parabolas cross 2.4 eV up, which is the classical barrier to capture without light. Any error in HSE06's gap passes into these energies. Stiff modes rule the phonons' mean energy, so the Huang–Rhys factor is a lower bound. In our tests of an earlier version of this method in GaN, emission peaks were 0.15 to 0.9 eV too low, or 4 to 26% of its gap.", "Spin–orbit coupling is left out, and could move a level in the 6p shell of Pb by half an eV or more, though hardly one in its 6s shell. No run was made at a negative charge, since the search stops where PBEsol shows no level of the defect's own for more electrons, so such a state isn't ruled out. That near the valence-band top, and at so high a charge, (+2/+1) may not lie in the gap at all, given the error of the correction for the cell's size.", "With the Fermi level less than 0.12 eV above the valence-band top its energy is below zero, so it would form until it had pushed the Fermi level back.", "The level (+2/+1) lies inside r²SCAN's own valence band, and would leave the gap if it moved with that edge to HSE06's. HSE06 often makes so wide a gap too narrow, by a few tenths of an eV or, in the widest, by over 2 eV, so levels may lie further from one edge or both than is given, and one just inside the true gap may be missed. The edges' error also passes into the formation energies of charged states, and of those with a shallow or localised carrier.", "The chemical potentials rest on energies at 0 K in r²SCAN+rVV10, by our DFT code, of the elements, the host and any competing phases, each relaxed within its symmetry and searched for lower magnetic states in small cells. Those phases were picked from lists of known and predicted crystals by earlier calculations and learned potentials' estimates, so one may have been missed. Unmeasured cells that seem to be only the host with a little of the guest weren't counted.", "The formation energy depends only on the difference between the two chemical potentials, and other pairs may give the same."], "on HSE06": ["Our DFT code then relaxed the perfect cell and three of the defect's structures in HSE06, on the same lattice but without dispersion forces. The perfect cell's atoms hardly moved. The valence-band top and the gap of 2.75 eV are HSE06's by our DFT code for the crystal's own cell, whose atoms were relaxed likewise, but on a k-mesh and with its symmetry kept. That hardly changed the gap.", "At each structure's end our DFT code searched for a lower electronic state, with the net spin free. The atoms were held in that search, so it can miss a state that is lower only once they have moved. For the states that count it found none more than 0.03 eV lower.", "With r²SCAN+rVV10, VASP also relaxed the states that are stable or nearly so in a larger supercell, of 96 atoms whose images lie 15.8 Å apart, and corrected them likewise. That changed their energies by −0.04 eV at +2, −0.03 eV at +1 and −0.01 eV at 0. HSE06 wasn't run in that cell, and its energies at those charges are given the same changes. Any other charge takes the change of the nearest one that was repeated.", "As the Fermi level rises through the gap, the defect's charge goes from +2 to +1, then 0. (+2/+1) lies 0.31 eV above the valence-band top and 2.45 eV below the conduction-band bottom. (+1/0) lies 0.82 eV above the valence-band top and 1.93 eV below the conduction-band bottom. No negative state was found to be stable in the gap.", "Counting from the valence-band top, the study from r²SCAN+rVV10's energies, in the same gap, has (+2/+1) at 0.28 eV; (+1/0) at 0.88 eV.", "At a charge of +2, it has 4 Te at 2.86 Å, where Mg had 4 Te at 2.79 Å. At a charge of +1, with one unpaired electron and 80% of the atoms' spin on four Te and one Pb, it has 4 Te at 2.99 Å, where Mg had 4 Te at 2.79 Å. At a charge of 0, it has 4 Te at 3.07 Å, where Mg had 4 Te at 2.79 Å.", "The defect's own relaxation in HSE06 gained 0.01 eV at +2, 0.00 eV at +1 and 0.00 eV at 0.", "At a charge of +1 the defect can capture an electron from the conduction-band bottom, which frees 1.93 eV. The atoms then move, by 3.0 amu^½ Å in mass-weighted distance, and give 0.27 eV to phonons, so the emission peaks at 1.66 eV. Of that relaxation, 0.09 eV is the correction for the cell's size, mostly for the ions' polarisation beyond it. The motion and its forces are only those within the cell. By the forces that set off that motion, the phonons' mean energy is 21 meV, and so the Huang–Rhys factor is 13. That makes the band 0.18 eV wide at half its height in the cold, and 0.28 eV at 300 K. The two states' parabolas cross 2.6 eV up, which is the classical barrier to capture without light. Any error in HSE06's gap passes into these energies. Stiff modes rule the phonons' mean energy, so the Huang–Rhys factor is a lower bound. This hybrid's light, as it's calculated here, wasn't checked against measurement.", "Spin–orbit coupling is left out, and could move a level in the 6p shell of Pb by half an eV or more, though hardly one in its 6s shell. No run was made at a negative charge, since the search stops where PBEsol shows no level of the defect's own for more electrons, so such a state isn't ruled out.", "HSE06 often makes so wide a gap too narrow, by a few tenths of an eV or, in the widest, by over 2 eV, so levels may lie further from one edge or both than is given, and one just inside the true gap may be missed."], "on DD-RSH-CAM": ["Our DFT code then relaxed the perfect cell and three of the defect's structures in DD-RSH-CAM, on the same lattice but without dispersion forces. The perfect cell's atoms moved by up to 0.01 Å, which gained 0.00 eV, and the defect's structures were given the same moves beforehand. The valence-band top and the gap of 3.36 eV are DD-RSH-CAM's by our DFT code for the crystal's own cell, whose atoms were relaxed likewise, but on a k-mesh and with its symmetry kept. That narrowed the gap by 0.01 eV. DD-RSH-CAM's share of exact exchange falls from 100% at short range to 18% at long range, which is the inverse of the crystal's electronic permittivity, and is half way between at 0.4 Å.", "At each structure's end our DFT code searched for a lower electronic state, with the net spin free. The atoms were held in that search, so it can miss a state that is lower only once they have moved. For the states that count it found none more than 0.03 eV lower.", "With r²SCAN+rVV10, VASP also relaxed the states that are stable or nearly so in a larger supercell, of 96 atoms whose images lie 15.8 Å apart, and corrected them likewise. That changed their energies by −0.04 eV at +2, −0.03 eV at +1 and −0.01 eV at 0. DD-RSH-CAM wasn't run in that cell, and its energies at those charges are given the same changes. Any other charge takes the change of the nearest one that was repeated.", "As the Fermi level rises through the gap, the defect's charge goes from +2 to +1, then 0. (+2/+1) lies 0.63 eV above the valence-band top and 2.72 eV below the conduction-band bottom. (+1/0) lies 1.14 eV above the valence-band top and 2.21 eV below the conduction-band bottom. No negative state was found to be stable in the gap.", "Counting from the valence-band top, the study from r²SCAN+rVV10's energies, in HSE06's gap of 2.8 eV, has (+2/+1) at 0.28 eV; (+1/0) at 0.88 eV.", "At a charge of +2, it has 4 Te at 2.84 Å, where Mg had 4 Te at 2.78 Å. At a charge of +1, with one unpaired electron and 82% of the atoms' spin on four Te and one Pb, it has 4 Te at 2.99 Å, where Mg had 4 Te at 2.78 Å. At a charge of 0, it has 4 Te at 3.10 Å, where Mg had 4 Te at 2.78 Å.", "The defect's own relaxation in DD-RSH-CAM gained 0.02 eV at +2, 0.00 eV at +1 and 0.00 eV at 0.", "At a charge of +1 the defect can capture an electron from the conduction-band bottom, which frees 2.21 eV. The atoms then move, by 3.5 amu^½ Å in mass-weighted distance, and give 0.28 eV to phonons, so the emission peaks at 1.93 eV. Of that relaxation, 0.09 eV is the correction for the cell's size, mostly for the ions' polarisation beyond it. The motion and its forces are only those within the cell. By the forces that set off that motion, the phonons' mean energy is 21 meV, and so the Huang–Rhys factor is 14. That makes the band 0.18 eV wide at half its height in the cold, and 0.29 eV at 300 K. The two states' parabolas cross 3.3 eV up, which is the classical barrier to capture without light. Any error in DD-RSH-CAM's gap passes into these energies. Stiff modes rule the phonons' mean energy, so the Huang–Rhys factor is a lower bound. This hybrid's light, as it's calculated here, wasn't checked against measurement.", "Spin–orbit coupling is left out, and could move a level in the 6p shell of Pb by half an eV or more, though hardly one in its 6s shell. No run was made at a negative charge, since the search stops where PBEsol shows no level of the defect's own for more electrons, so such a state isn't ruled out."]}, "run_times": ["HSE06 single point, with a search for lower states, in our DFT code, 2 runs (48 atoms): 74 to 160 s each on 8 vCPUs (AMD EPYC).", "HSE06 relaxation, with a search for lower states, in our DFT code, 4 runs (48 atoms): 78 to 1,230 s each on 8 vCPUs (AMD EPYC, Intel Xeon).", "HSE06 band edges of the host in our DFT code (8 atoms): 6 s on 16 vCPUs (AMD EPYC).", "HSE06 relaxation of the host's own cell in our DFT code (8 atoms): 12 s on 8 vCPUs (Intel Xeon).", "HSE06 band edges of the host in our DFT code (8 atoms): 13 s on 8 vCPUs (Intel Xeon).", "DD-RSH-CAM single point, with a search for lower states, in our DFT code, 2 runs (48 atoms): 123 to 216 s each on 8 vCPUs (AMD EPYC).", "DD-RSH-CAM relaxation, with a search for lower states, in our DFT code, 4 runs (48 atoms): 153 to 1,507 s each on 8 vCPUs (AMD EPYC, Intel Xeon).", "DD-RSH-CAM band edges of the host in our DFT code (8 atoms): 9 s on 16 vCPUs (AMD EPYC).", "DD-RSH-CAM relaxation of the host's own cell in our DFT code (8 atoms): 51 s on 8 vCPUs (Intel Xeon).", "DD-RSH-CAM band edges of the host in our DFT code (8 atoms): 52 s on 8 vCPUs (Intel Xeon).", "HSE06 single point of a reference in our DFT code, 2 runs (1 to 2 atoms): 15 to 17 s each on 8 vCPUs (AMD EPYC).", "r²SCAN+rVV10 single point, with a search for lower states, in our DFT code, 4 runs (48 atoms): 37 to 194 s each on 8 vCPUs (AMD EPYC, Intel Xeon).", "r²SCAN+rVV10 single point of a reference in our DFT code, 2 runs (1 to 2 atoms): 3 to 4 s each on 8 vCPUs (AMD EPYC).", "G₀W₀ of the host in our DFT code (8 atoms): 9 s on 16 vCPUs (AMD EPYC).", "G₀W₀ of a doped supercell in our DFT code, 2 runs (48 atoms): 157 to 339 s each on 16 vCPUs (Intel Xeon)."]}